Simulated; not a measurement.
{"fragment": "SiH3N(CH3)2", "formula": "SiC2H9N", "covered_by": "N(CH3)2*, 5 in the cell, or 3.7 a nm²", "face": "Mo₃Si(110)", "about": "Part of a network of reactions for the thermal atomic layer deposition of Mo3Si on itself. The slab was cut from the crystal at rev-vdW-DF2's lattice (a = 4.891 Å), and is 6.7 Å thick, with its lowest 44% of atoms held and Si outermost. In rev-vdW-DF2 it had the lowest surface energy of 15 endings of 5 low-index faces that aren't polar, each in its smallest cell, at chemical potentials midway between those of the film's equilibria with its two neighbouring solids. In rev-vdW-DF2's tests of this slab with Cl, CO and an adatom, a finer k-mesh than the energies' moved an energy of adsorption by up to 0.008 eV (0.5%), a wider cell (where the site was the same) by 0.005 eV (0.3%), and more held layers by 0.05 eV (3.1%), where the percentages are of those energies' mean size.", "method": "Plane-wave PAW DFT in our DFT code. rev-vdW-DF2 made the structures and vibrations, from starts that learned potentials proposed, and r²SCAN+rVV10, optB88-vdW and RPBE are single points on those structures. optB88-vdW is close kin to rev-vdW-DF2, so their agreement shows little. RPBE has no dispersion, so it binds large fragments too weakly, to the slab and to each other. A star marks what is adsorbed. Energies are electronic, with no zero-point energy unless they say so. PET-MAD ran with D3 dispersion. The slab is Mo48Si24, with its lowest 32 atoms held, in a cell of 1.35 nm² by 27.5 Å, with a dipole correction. Its k-mesh is 2×2 shifted for structures and 3×3 shifted for energies, which are extrapolated from a Gaussian smearing of 0.2 eV. Each energy had a search for lower electronic states. rev-vdW-DF2's also tested for a magnet, and the other methods have spin only where it found one. In a bond or a structure the slab's atoms are marked (s) and the layer's (l), and z is from the slab's highest atom under the layer alone. Atoms count as bonded within 1.22 times the sum of their covalent radii plus 0.1 Å, and hollows of different stacking aren't told apart. Wavenumbers are with the slab held still, so by the reduced mass the stretch of a bond to one of its atoms is too low, by up to about half where that atom is much the lighter. The layer is held still too, so the stretch of a heavy atom's bond to one of its light atoms can be several times too low. The layer's copies are spectators, and whatever the equation names is added to them. Every structure has that same count, which stay whole on the slab but are arranged anew, and its energy is taken against the layer alone, as its own search arranged it, which needn't be the lowest way. What is added can squeeze the spectators into the rest of a small cell, which can cost more than on a wide face at this coverage. Only a metal atom that is added, bare or in a complex, may bond to spectators, and not if one of its ligands is their like. Any other bond to one counts as another species, and so as another step. Whether such a layer would form, or last at a process's temperature, isn't tested here.", "the_layer_alone_in_rev-vdW-DF2": {"copies_by_their_bonds": {"N to 1 Mo and 1 Si": 3, "N to 1 Si": 2}}, "known_errors": ["Against 9 binding energies of H, O and small molecules on Ru, Rh and Ir, derived from measurements, the mean absolute error was 0.33 eV (29% of the mean size) in rev-vdW-DF2, 0.49 (43%) in r²SCAN+rVV10, 0.33 (29%) in optB88-vdW and 0.29 (25%) in RPBE. In rev-vdW-DF2, all of them were too strong. RPBE's error is mostly that of NH₃ and two alkanes, which it binds too weakly or not at all. In rev-vdW-DF2, 7 differences between them of over 0.2 eV (0.61 on average) were 25% off, and 100% had the right sign. So rev-vdW-DF2 missed our pass mark (0.2 eV and 25%, with differences under 50% off and 85% right in sign). Trends between faces are barely tested. No measured case had a halogen, a precursor or a large ligand, or was on Mo or a compound.", "That check is of clean faces. Among spectators only two values were checked, water's binding among O on Ru and CO's barrier to burning among O on Rh (with 0.44 of a layer, against the measured 0.5), and the mean absolute error was 0.18 eV (20% of the mean size) in rev-vdW-DF2, 0.33 (37%) in r²SCAN+rVV10, 0.18 (21%) in optB88-vdW and 0.27 (30%) in RPBE. These are too few for a pass.", "A lower arrangement may exist. A fragment that is no step's reactant has seldom had such a start.", "Of 161 random states and tops on covered faces, a search twice as long from another seed found one lower by over 0.1 eV for 29 (18%), by 1.12 eV at most, and only a higher one for 25. It found one for 1 of the 2 that had none.", "In 14 random cases with no spin in the narrower cells, VASP's r²SCAN+rVV10 gave the saddles' heights over their two ends within 0.008 eV of this program's on average (1.0% of their mean size), and 0.04 eV at worst."], "search": "The learned potential PET-MAD relaxed 56 starts, and then 32 changes to the lowest. The starts brought the free molecule down onto the layer or into a hole in it, or took its poses from the clean face, so a lower form may lie behind a barrier. Some were set aside, as it bonded to a spectator (4 starts). Another learned potential relaxed the lowest again. DFT relaxed 7 of the proposed structures. The given state is from one that was taken from the path of a step.", "reaction": "SiH3N(CH3)2(g) → SiH3N(CH3)2*", "its_energy_eV": {"covered": {"rev-vdW-DF2": -1.3, "r²SCAN+rVV10": -1.54, "optB88-vdW": -1.37, "RPBE": -0.19, "range": "1.35 eV, 123% of their mean size (0.24 eV without RPBE)", "signs": "agree"}, "clean": {"rev-vdW-DF2": -2.26, "r²SCAN+rVV10": -2.46, "optB88-vdW": -2.1, "RPBE": -1.1}}, "rise_from_the_clean_face_eV": {"rev-vdW-DF2": 0.97, "r²SCAN+rVV10": 0.92, "optB88-vdW": 0.73, "RPBE": 0.91, "range": "0.24 eV, 27% of their mean size (0.24 eV without RPBE)", "signs": "agree"}, "in_rev-vdW-DF2": {"bonded": "Si to 2 Mo and 2 Si; H to 1 Mo (×2)", "bonded_on_the_clean_face": "N to 1 Si; Si to 2 Mo and 2 Si; H to 1 Mo (×2)", "bonds_to_the_slab_Å": {"Si10–Mo(s)": [2.6, 2.67], "Si10–Si(s)": [2.69, 2.82], "H12–Mo(s)": [1.85], "H13–Mo(s)": [1.81]}, "own_bonds_Å": {"C1–N5": 1.46, "N5–C6": 1.46, "N5–Si10": 1.77, "Si10–H11": 1.51, "Si10–H12": 1.69, "Si10–H13": 1.72}, "bader_charge_e": -0.4, "bader_charges_e": {"C1": 0.34, "N5": -1.39, "C6": 0.34, "Si10": 2.06}, "work_function_eV": {"the_layer_alone": 3.42, "with_it": 3.68}, "wavenumbers_cm-1": "87 109 118 151 174 181 250 259 303 347 394 583 631 660 727 816 948 1047 1074 1080 1120 1151 1236 1239 1386 1411 1421 1432 1441 1457 1459 1572 2004 2830 2847 2925 2928 2980 3010", "to_the_nearest_spectators_Å": ["H8–H(l) 2.08", "H3–H(l) 2.29", "H3–C(l) 2.85"], "structure_Å": "C1 0.00 0.00 3.06; H2 -0.62 -0.74 3.62; H3 0.09 0.90 3.69; H4 -0.55 0.27 2.14; N5 1.33 -0.50 2.74; C6 2.13 -0.68 3.94; H7 1.66 -1.41 4.65; H8 3.13 -1.06 3.70; H9 2.24 0.28 4.47; Si10 1.53 -1.74 1.49; H11 1.72 -3.00 2.32; H12 3.19 -1.59 1.20; H13 -0.15 -1.83 1.17; Mo(s) 0.03 -1.77 -0.63; Mo(s) 3.12 -1.52 -0.64; Si(s) 1.65 -3.76 -0.27; Si(s) 1.51 0.48 -0.25; H(l) 4.43 -2.57 3.11; H(l) -1.66 2.31 3.26; C(l) 1.04 3.11 2.16"}, "run_times": ["a search for a fragment's layers with the learned potential PET-MAD (162 atoms): 3,865 s on 16 vCPUs (AMD EPYC).", "anneals by molecular dynamics, and relaxations with a learned potential, and not DFT (117 atoms): 123 s on one shared H100.", "relaxations with a learned potential, and not DFT, 2 runs (117 to 130 atoms): 2 s each on one shared H100.", "rev-vdW-DF2 relaxation of a slab in our DFT code, 12 runs (117 to 130 atoms): 153 to 986 s each on 16 vCPUs (AMD EPYC, Intel Xeon).", "rev-vdW-DF2 single point on a slab in our DFT code, with a search for lower electronic states, 5 runs (117 to 130 atoms): 32 to 532 s each on 16 vCPUs (AMD EPYC, Intel Xeon).", "a search for a fragment's poses with the learned potential PET-MAD (85 atoms): 787 s on 16 vCPUs (AMD EPYC).", "a search for a fragment's poses among spectators with the learned potential PET-MAD (130 atoms): 1,542 s on 16 vCPUs (Intel Xeon).", "r²SCAN+rVV10 single point on a slab in our DFT code, with a search for lower electronic states, 3 runs (117 to 130 atoms): 188 to 451 s each on 16 vCPUs (AMD EPYC, Intel Xeon).", "optB88-vdW single point on a slab in our DFT code, with a search for lower electronic states, 3 runs (117 to 130 atoms): 69 to 156 s each on 16 vCPUs (AMD EPYC, Intel Xeon).", "RPBE single point on a slab in our DFT code, with a search for lower electronic states, 3 runs (117 to 130 atoms): 45 to 62 s each on 16 vCPUs (AMD EPYC).", "rev-vdW-DF2 force constants of an adsorbate by finite differences in our DFT code, 3 runs (130 atoms): 658 to 934 s each on 16 vCPUs (Intel Xeon).", "rev-vdW-DF2 relaxation with a molecule's height held in our DFT code, with the learned potential PET-MAD choosing the steps, 2 runs (130 atoms): 210 to 228 s each on 16 vCPUs (AMD EPYC)."]}